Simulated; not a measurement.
{"step": "SiHCl2* → SiCl2* + H*", "face": "tetragonal MoSi₂(110)", "about": "Part of a network of reactions for the thermal atomic layer deposition of MoSi2 on itself. The slab was cut from the crystal at rev-vdW-DF2's lattice (a = 3.215, c = 7.867 Å), and is 6.8 Å thick, with its lowest 50% of atoms held and Mo and Si outermost. In rev-vdW-DF2 its surface energy is 8% above that of the lowest face that was tried, (112), at chemical potentials midway between those of the film's equilibria with its two neighbouring solids. In rev-vdW-DF2's tests of this slab with Cl, CO and an adatom, a finer k-mesh than the energies' moved an energy of adsorption by up to 0.005 eV (0.2%), a wider cell (where the site was the same) by 0.007 eV (0.3%), and more held layers by 0.04 eV (2.1%), where the percentages are of those energies' mean size. The film is taken to be this form of the crystal, though it may grow in another, or be amorphous.", "method": "Plane-wave PAW DFT in our DFT code. rev-vdW-DF2 made the structures and vibrations, from starts that learned potentials proposed, and r²SCAN+rVV10, optB88-vdW and RPBE are single points on those structures. optB88-vdW is close kin to rev-vdW-DF2, so their agreement shows little, and RPBE has no dispersion, so it binds large fragments too weakly. A star marks what is adsorbed. Each fragment is alone in its cell on a clean face, where a film that grows is crowded and rough. Energies are electronic, with no zero-point energy unless they say so. The slab is Mo28Si56, with its lowest 42 atoms held, in a cell of 1.25 nm² by 25 Å, with a dipole correction. Its k-mesh is 2×2 shifted for structures and 3×3 for energies, which are extrapolated from a Gaussian smearing of 0.2 eV. Each energy had a search for lower electronic states. rev-vdW-DF2's also tested for a magnet, and the other methods have spin only where it found one. Wavenumbers are with the slab held still, so by the reduced mass the stretch of a bond to one of its atoms is too low, by up to about half where that atom is much the lighter. Reactants and products are each at their lowest found, and apart, from runs that aren't among those timed here. Atoms count as bonded within 1.22 times the sum of their covalent radii plus 0.1 Å, and hollows of different stacking aren't told apart.", "search": "The learned potential PET-MAD began 18 scans and 40 guesses with the bonds half made, and refined the lowest, which it also tried at 24 other places. Another learned potential climbed from 32 copies of the lowest tops. DFT tried 5 of the lowest paths, and a lower one may exist. Moves between sites and conformers are taken to be faster than the step. One calculator jumped between all these structures, which is the likely cause of any warning on its trajectory's energy.", "known_errors": ["Against 15 barriers of small molecules on Ru, Rh, Ir and NiAl, derived from measurements (three are those of functionals that match molecular beams, one of them RPBE), the mean absolute error was 0.41 eV (46% of the mean size) in rev-vdW-DF2, 0.50 (55%) in r²SCAN+rVV10, 0.35 (39%) in optB88-vdW and 0.16 (18%) in RPBE. On average rev-vdW-DF2 put the 7 from the gas 0.56 eV (77%) too low, the 5 splittings on the surface 0.29 eV (31%) too low and the 3 recombinations 0.28 eV (22%) too high. In rev-vdW-DF2, 29 differences between them of over 0.2 eV (0.87 on average) were 58% off, and 86% had the right sign. So rev-vdW-DF2 missed our pass mark (0.2 eV and 25%, with differences under 50% off and 85% right in sign). RPBE met it. Trends between faces are barely tested. No measured case had a halogen, a precursor or a large ligand, or was on Mo or a silicide.", "A random 162 steps were searched again on PET-MAD alone, about three times as hard and from another seed. In rev-vdW-DF2 its top was over 0.1 eV lower (about 14% of a typical barrier) in 24, and that much higher in 11. Only 10 of the lower ones were converged saddles that lead to the products, and those were at most 0.5 eV lower.", "As a test of the program alone, VASP made r²SCAN+rVV10 single points on the same structures for 1099 steps of smaller fragments without spin. Its barriers differed from our DFT code's by a mean 0.004 eV (0.6% of their mean size), and by at most 0.03."], "outcome": "The top is a saddle that was converged on DFT's forces, with a negative curvature along its mode. DFT relaxations from its two sides gave the structures before and after it. Those could stop at 0.05 eV/Å, so either may be a shelf and no true minimum.", "top_above_the_reactants_eV": {"rev-vdW-DF2": 0.41, "r²SCAN+rVV10": 0.26, "optB88-vdW": 0.47, "RPBE": 0.1, "range": "0.37 eV, 119% of their mean size (0.21 eV without RPBE)"}, "reaction_energy_eV": {"rev-vdW-DF2": 0.1, "r²SCAN+rVV10": -0.07, "optB88-vdW": 0.12, "RPBE": -0.12, "range": "0.24 eV, 234% of their mean size (0.19 eV without RPBE)", "signs": "differ"}, "rates": {"about": "By transition-state theory, at kT/h over the highest in free energy of the top and the two sides, with no tunnelling, diffusion or count of equivalent paths. Where two fragments meet, a constant is per site, and is to be multiplied by both coverages. The adsorbate's atoms vibrate harmonically on a rigid slab, with imaginary modes and those under 50 cm⁻¹ raised to that, which understates the entropy of what is loosely bound.", "°C": [200, 300, 400], "forward": {"rev-vdW-DF2_zero_point_change_to_the_top_eV": -0.07, "rev-vdW-DF2_prefactor_over_the_top_at_300_°C_per_s": "4.1e+13", "log10_rate_constant_per_s": {"rev-vdW-DF2": [10.0, 10.6, 11.1], "r²SCAN+rVV10": [11.5, 11.9, 12.2], "optB88-vdW": [9.3, 10.1, 10.7], "RPBE": [13.0, 13.1, 13.1], "range": [3.7, 3.0, 2.4], "range_without_RPBE": [2.2, 1.8, 1.5]}}, "backward": {"rev-vdW-DF2_zero_point_change_to_the_top_eV": -0.02, "rev-vdW-DF2_prefactor_over_the_top_at_300_°C_per_s": "1.0e+13", "log10_rate_constant_per_s": {"rev-vdW-DF2": [9.9, 10.4, 10.8], "r²SCAN+rVV10": [9.6, 10.2, 10.7], "optB88-vdW": [9.5, 10.1, 10.6], "RPBE": [10.6, 11.0, 11.3], "range": [1.1, 0.9, 0.7], "range_without_RPBE": [0.4, 0.3, 0.2]}}}, "in_rev-vdW-DF2": {"apart": {"SiHCl2*": "Cl to 1 Mo (×2); Si to 1 Mo and 1 Si", "SiCl2*": "Cl to 1 Mo; Si to 2 Mo and 2 Si", "H*": "H to 1 Mo"}, "along_the_path": {"before": {"eV_against_the_top_on_the_structures_mesh": -0.17, "parting_Si2–H3_Å": 1.72, "bonded": "Si to 1 Mo and 2 Si; H to 1 Mo"}, "top": {"eV_against_the_top_on_the_structures_mesh": 0.0, "parting_Si2–H3_Å": 2.56, "bonded": "Si to 1 Mo and 2 Si; H to 1 Mo"}, "after": {"eV_against_the_top_on_the_structures_mesh": 0.0, "parting_Si2–H3_Å": 2.71, "bonded": "Si to 1 Mo and 2 Si; H to 1 Mo and 1 Si"}}, "at_the_top": {"bonds_to_the_slab_Å": {"Si2–Mo(s)": [2.46], "Si2–Si(s)": [2.51, 2.56], "H3–Mo(s)": [1.77]}, "own_bonds_Å": {"Cl1–Si2": 2.11, "Si2–Cl4": 2.11}, "bader_charge_e": -0.54, "bader_charges_e": {"Cl1": -0.73, "Si2": 1.21, "H3": -0.3, "Cl4": -0.73}, "work_function_eV": {"clean": 4.45, "with_it": 4.93}, "d_band_centre_of_the_bonded_atoms_when_clean_eV": -0.11, "largest_move_of_a_slab_atom_Å": 0.13, "wavenumbers_cm-1": "204i 16 49 55 129 141 172 242 399 466 491 1644", "structure_Å": "Cl1 0.00 0.00 3.21; Si2 1.66 0.07 1.91; H3 1.75 2.57 1.40; Cl4 3.20 -0.46 3.25; Si(s) 2.80 -0.99 -0.06; Si(s) 0.12 -0.48 -0.07; Mo(s) 1.88 1.55 -0.04"}}, "run_times": ["a search for a fragment's poses with the learned potential PET-MAD (88 atoms): 380 s on 16 vCPUs (Intel Xeon).", "a search for a step's saddles with the learned potential PET-MAD (88 atoms): 2,262 s on 16 vCPUs (Intel Xeon).", "rev-vdW-DF2 search for a saddle and its ends in our DFT code, with the learned potential PET-MAD choosing the steps, 2 runs (88 atoms): 510 to 5,146 s each on 16 vCPUs (AMD EPYC, Intel Xeon).", "rev-vdW-DF2 relaxation of a slab in our DFT code (84 atoms): 23 s on 16 vCPUs (AMD EPYC).", "rev-vdW-DF2 single point on a slab in our DFT code, with a search for lower electronic states, 3 runs (84 to 88 atoms): 23 to 313 s each on 16 vCPUs (AMD EPYC).", "r²SCAN+rVV10 single point on a slab in our DFT code, with a search for lower electronic states, 2 runs (84 to 88 atoms): 89 to 277 s each on 16 vCPUs (AMD EPYC, Intel Xeon).", "optB88-vdW single point on a slab in our DFT code, with a search for lower electronic states, 2 runs (84 to 88 atoms): 34 to 143 s each on 16 vCPUs (AMD EPYC, Intel Xeon).", "RPBE single point on a slab in our DFT code, with a search for lower electronic states, 2 runs (84 to 88 atoms): 37 to 116 s each on 16 vCPUs (AMD EPYC, Intel Xeon).", "searches for saddles and their ends with a learned potential, and not DFT (88 atoms): 19 s on one shared H100.", "rev-vdW-DF2 force constants of an adsorbate by finite differences in our DFT code (88 atoms): 491 s on 16 vCPUs (Intel Xeon)."]}